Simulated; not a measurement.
{"formula": "Sr2ZrOsO6", "space_group": "C2/m", "property": "relaxed structure and formation energy", "method": {"name": "r²SCAN", "program": "dft", "known_error": "On oxides and halides in our tests, it missed measured formation enthalpies by 0.07 eV per atom and volumes by 1% on average. Its competing phases and elements may have used any of our builds. Put on one zero, their energies agreed within 0.13 meV per atom in nine of ten, but about one magnetic run in fifty ended in another state."}, "notes": ["A learned potential took the relaxation's first steps, and DFT finished it. No distortion of lower symmetry was looked for, except any that an order of spins or orbitals brings, so the crystal may be unstable against one.", "The values with spin–orbit coupling rest on a further run, with no atom moved and the spins started along c. All the others leave it out.", "The hull is built from a list of measured and predicted phases of these elements, in the same method. Most of those were relaxed by a learned potential and then loosely by DFT, which in a few left the potential's cell as it was.", "In our tests the cohesive energies of 22 transition metals missed by 0.4 eV per atom on average, and a compound carries its elements' errors in proportion.", "The states at the Fermi level are averaged over about 0.1 eV.", "A label such as O1 counts that element's sites, in the structure's order.", "The formation energy is relative to fcc Sr (ferromagnetic in r²SCAN, unlike the real metal; the moments lower that metal by about 8 meV per Sr atom), ω-Zr (lower in r²SCAN than its usual form), hcp Os and O₂ molecules.", "Our list of phases has no other structure of this formula, so none was compared.", "Without a U, r²SCAN can turn an insulating oxide or halide with moments into a metal.", "The magnetic orders were compared without spin–orbit coupling, which is strong on Os, and can change which is lowest.", "r²SCAN can give a metal moments that are too large, or that the real one lacks, and can choose the wrong order."], "caution": "Some of these results are doubtful; see the notes after them.", "structure": {"cell": {"a": 9.858, "b": 5.685, "c": 5.741, "beta": 125.42}, "sites": [["Sr", "4i", 0.2485, 0, 0.7444], ["Zr", "2a", 0, 0, 0], ["Os", "2d", 0, 0.5, 0.5], ["O", "4i", 0.2554, 0, 0.1987], ["O", "8j", 0.0298, 0.255, 0.285]], "relaxed_in": "r²SCAN", "before_relaxation": {"source": "a calculated one, made by putting other elements into a structure from the Materials Project or the Crystallography Open Database and relaxing it with the learned potential PET-OMat", "space_group": "C2/m", "cell": {"a": 9.936, "b": 5.739, "c": 5.781, "beta": 125.26}, "sites": [["Sr", "4i", 0.2483, 0, 0.7437], ["Zr", "2a", 0, 0, 0], ["Os", "2d", 0, 0.5, 0.5], ["O", "4i", 0.2549, 0, 0.2001], ["O", "8j", 0.0287, 0.2542, 0.2834]]}}, "values": {"formation_energy_eV_per_atom": -2.778, "energy_above_hull_meV_per_atom": 21, "cohesive_energy_eV_per_atom": 6.22, "band_gap_eV": 0.0, "states_at_fermi_level_per_eV_per_atom": 0.21, "unenhanced_sommerfeld_coefficient_mJ_per_K2_per_mol_of_atoms": 0.5, "density_g_per_cm3": 7.0, "volume_Å3_per_atom": 13.11, "magnetic_order": "ferromagnetic", "kind_of_order_is_decided_in_this_method": true, "net_moment_μB_per_formula_unit": 2.0, "formation_energy_with_spin_orbit_eV_per_atom": -2.785, "band_gap_with_spin_orbit_eV": 0.0, "states_at_fermi_level_with_spin_orbit_per_eV_per_atom": 0.23, "dimensions_of_bonding": 3, "is_polar": false, "nearest_neighbours_Å": {"Os–O": 1.99, "Zr–O": 2.08, "Sr–O": 2.57}, "neighbours": {"Sr": "12 O at 2.57 to 3.17 Å [SrO₁₂ cuboctahedron]", "Zr": "6 O at 2.08 Å [ZrO₆ octahedron]", "Os": "6 O at 1.99 Å [OsO₆ octahedron]", "O1": "1 Os at 1.99 Å, 1 Zr at 2.08 Å (Os–O–Zr 162°) and 4 Sr (1 at 2.57, 2 at 2.86 and 1 at 3.17 Å)", "O2": "1 Os at 1.99 Å, 1 Zr at 2.08 Å (Os–O–Zr 166°) and 4 Sr (2 at 2.67 to 2.68 and 2 at 3.02 to 3.05 Å)"}, "shortest_distances_of_other_pairs_Å": {"Sr–Os": 3.47, "Sr–Zr": 3.48, "Sr–Sr": 3.99}, "lowest_mixture_of_other_formulas": [{"formula": "SrZrO3", "space_group": "Pnma", "share_of_atoms": 0.5, "formation_energy_eV_per_atom": -3.592, "structure_is_from": "the Materials Project"}, {"formula": "Sr2Os2O7", "space_group": "Imma", "share_of_atoms": 0.275, "formation_energy_eV_per_atom": -1.987, "structure_is_by_analogy": true}, {"formula": "Sr2OsO5", "space_group": "C2/m", "share_of_atoms": 0.2, "formation_energy_eV_per_atom": -2.281, "structure_is_from": "our own calculations"}, {"formula": "Os", "share_of_atoms": 0.025}], "energy_above_that_mixture_meV_per_atom": 21}, "notes_on_the_results": {"notes": ["Through its 12 O, Sr shares faces with 6 Sr, 4 Zr and 4 Os, and corners with 12 Sr. Through its 6 O, Zr shares faces with 8 Sr, and corners with 6 Os. Through its 6 O, Os shares faces with 8 Sr, and corners with 6 Zr.", "Its electrons could fill whole bands, but these overlap the next by at least 1.00 eV.", "By the formula's charges, its Os has four 5d electrons, and in an octahedron spin–orbit coupling usually leaves such an ion with no moment (J = 0). So the real crystal may well have no moments on Os, and no order of them. In our tests K₂OsBr₆ and Ba₂YIrO₆ kept their moments even with the coupling, though both are really non-magnetic (Warzanowski et al., doi:10.1103/PhysRevB.108.125120, 2023; and Hammerath et al., arXiv:1707.06027, 2017)."]}, "run_times": {"relaxation_and_ground_state": ["r²SCAN single point, 6 runs (10 atoms): from 17 s (4×4×4 k-mesh, spin-polarised) to 25 s (192 k-points, spin-polarised, light settings) on 4 vCPUs (Intel Xeon), summing to 2.0 min.", "r²SCAN single point, 13 runs (spin-polarised): from 8 s (20 atoms, 96 k-points, light settings) to 72 s (10 atoms, 1,024 k-points) on 16 vCPUs (Intel Xeon), summing to 6.0 min.", "r²SCAN relaxation, 10 runs (spin-polarised): from 16 s (10 atoms, 300 k-points, 5 steps) to 5.9 min (40 atoms, 256 k-points, 2 steps) on 16 vCPUs (Intel Xeon), summing to 19 min.", "r²SCAN single point with band energies, 2 runs (10 atoms, 1,024 k-points, spin-polarised): 25 s (bands at 32 k-points) and 45 s (bands at 418 k-points) on 16 vCPUs (Intel Xeon).", "r²SCAN single point with density of states (10 atoms, 5×5×5 k-mesh, 10×10×10 k-mesh for the density of states, spin-polarised): 11 s on 16 vCPUs (Intel Xeon).", "r²SCAN+SOC single point with density of states (10 atoms, 5×5×5 k-mesh, 10×10×10 k-mesh for the density of states): 30 s on 16 vCPUs (Intel Xeon).", "Together these used 7.3 vCPU-hours."]}}